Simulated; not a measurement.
{"formula": "Y4SnSeS2", "space_group": "P2/m", "property": "band gap", "method": {"name": "HSE06, without phonons or spin–orbit coupling, but for the values that name the coupling", "program": "dft", "known_error": "In our tests HSE06 closed several narrow gaps, of up to 0.3 eV, and an optical one of 0.75 eV. A zero can also be false where the real crystal has a lower symmetry."}, "notes": ["The calculation keeps the crystal's symmetry, so it could miss a gap that needs orbitals or charges to order, or atoms to pair."], "structure": {"cell": {"a": 7.086, "b": 4.069, "c": 7.086, "beta": 109.36}, "sites": [["Y", "2m", 0.2455, 0, 0.7336], ["Y", "2n", 0.2604, 0.5, 0.2678], ["Sn", "1a", 0, 0, 0], ["Se", "1e", 0.5, 0.5, 0], ["S", "1f", 0, 0.5, 0.5], ["S", "1g", 0.5, 0, 0.5]], "relaxed_in": "r²SCAN", "starting_structure": "a calculated one from the Alexandria database"}, "values": {"band_gap_eV": 0.0, "band_gap_with_spin_orbit_eV": 0.0}, "ground_state": {"method": "r²SCAN", "program": "dft", "energy_above_hull_meV_per_atom": 50, "band_gap_eV": 0.0, "band_gap_with_spin_orbit_eV": 0.0, "magnetic_order": "none"}, "notes_on_the_results": {"notes": ["When HSE06 is made self-consistent with spin–orbit coupling, there is still no gap."]}, "run_times": {"this_property": ["HSE06 single point with band energies (8 atoms, 80 k-points, bands at 8 k-points): 18 s on 16 vCPUs (AMD EPYC).", "r²SCAN+SOC single point with band energies (8 atoms, 128 k-points, with a search for the band edges over many further k-points): 22 s on 16 vCPUs (AMD EPYC).", "HSE06+SOC single point with band energies (8 atoms, 80 k-points, bands at 5 k-points): 2.3 min on 16 vCPUs (AMD EPYC).", "Together these used 48 vCPU-minutes."]}}